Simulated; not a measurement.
{"formula": "GaAl3Sb4", "space_group": "P-43m", "property": "point defect", "of": {"defect": "Ga on Al's site"}, "method": {"name": "DD-RSH-CAM supercell at one k-point, with the atoms held where r²SCAN+rVV10 left them after a search in PBEsol, and corrected for its size", "program": "VASP 6.6.1, with our DFT code for the band gap and the permittivities, and pydefect 0.10.1 for the correction", "known_error": "This sort of defect wasn't checked systematically, but donors' levels deeper than 0.1 eV were 0.4 eV from measured ones on average, and anion vacancies' 0.2 eV."}, "notes": ["Charges from +2 to −2 were calculated, in a supercell of 48 atoms whose images lie 10.6 Å apart. There, at one mean-value k-point, away from Γ, VASP relaxed twelve defect structures with PBEsol, and then, with r²SCAN+rVV10, the best at each charge that the defect held. A relaxation stops, often at its first step in the second functional, once it is predicted to gain under 4 meV more in the first or 8 meV in the second, and that gain is counted. One that runs out of steps may have up to 50 meV left. The size correction (after Kumagai and Oba) uses a static permittivity of 12.5.", "An electron that might trap itself beside it wasn't sought. Only the nearest neighbours are listed, so longer bonds may be left out.", "The remaining notes are on the crystal's structure and ground state.", "Without spin–orbit coupling, a narrow gap in r²SCAN+rVV10 of a compound of Sb, Te, Hg or Tl can be too wide as well as too narrow.", "With spin–orbit coupling a gap in r²SCAN+rVV10 is usually too narrow, so it needn't be nearer the real one than the gap without."], "structure": {"cell": {"a": 6.146}, "sites": [["Ga", "1a", 0, 0, 0], ["Al", "3c", 0, 0.5, 0.5], ["Sb", "4e", 0.2494, 0.2494, 0.2494]], "relaxed_in": "r²SCAN+rVV10", "starting_structure": "an ordered model of a disordered alloy, made by putting other elements into a structure from the Materials Project or the Crystallography Open Database and relaxing it with the learned potential PET-OMat"}, "values": {"host_band_gap_eV": 1.23, "stable_charges": [0], "transition_levels": []}, "ground_state": {"method": "r²SCAN+rVV10", "program": "our DFT code", "energy_above_hull_meV_per_atom": 2, "magnetic_order": "none"}, "notes_on_the_results": {"notes": ["VASP then ran DD-RSH-CAM on one of the defect's structures and on the perfect cell, with the atoms held. Those are the states that were stable in r²SCAN or might become so, and the hybrid hasn't tested any other charge. The valence-band top is the perfect cell's highest level, moved by r²SCAN's step from its k-point to the true top, and the gap of 1.2 eV is DD-RSH-CAM's by our DFT code. These values leave out spin–orbit coupling, which narrows the ground state's gap by 0.21 eV. DD-RSH-CAM's share of exact exchange falls from 100% at short range to 9% at long range, which is the inverse of the crystal's electronic permittivity, and is half way between at 0.4 Å.", "The defect is neutral at every Fermi level, with no level found in the gap. No positive state was found to be stable in the gap. No negative state was found to be stable in the gap.", "Counting from the valence-band top, the study from r²SCAN+rVV10's energies, in HSE06's gap of 1.1 eV, has no level in the gap.", "At a charge of 0, it has 4 Sb at 2.65 Å, where Al had 4 Sb at 2.66 Å."]}, "run_times": {"this_property": ["Our DFT code, r²SCAN DFPT permittivity and Born charges with their ground state (8 atoms, 5×5×5 k-mesh, 7×7×7 k-mesh for the density and further k-points of its own for the field's response): 25 s on 16 vCPUs (AMD EPYC).", "Our DFT code, RPA@r²SCAN dielectric matrix at one q-point with its ground state (8 atoms, 4 k-points, 968 empty bands, 150 eV screening cutoff): 12 s on 16 vCPUs (AMD EPYC).", "Our DFT code, DD-RSH-CAM single point (8 atoms, 54 k-points): 22 s on 16 vCPUs (AMD EPYC).", "Our DFT code, r²SCAN single point, 2 runs (8 atoms): 5 s (54 k-points) and 8 s (256 k-points) on 4 vCPUs (AMD EPYC).", "Our DFT code, r²SCAN single point with band energies, 3 runs (8 atoms, 5×5×5 k-mesh): from 6 s (bands at 4 k-points) to 11 s (bands at 36 k-points) on 4 vCPUs (AMD EPYC), summing to 23 s.", "Our DFT code, HSE06 single point (8 atoms, 54 k-points): 17 s on 16 vCPUs (AMD EPYC).", "Our DFT code, r²SCAN DFPT Γ-point phonons, permittivity and Born charges with their ground state (8 atoms, 5×5×5 k-mesh, 7×7×7 k-mesh for the density and further k-points of its own for the field's response): 27 s on 16 vCPUs (AMD EPYC).", "pydefect, finite-size charge corrections, 11 runs: 2 to 3 s each on 4 vCPUs, summing to 29 s.", "Its runs, timed or not, include those on the perfect crystal, and the semilocal search for the defect's structures."]}}